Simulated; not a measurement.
{"formula": "Ba2Ru3B5", "space_group": "C2", "property": "orbital make-up of the electronic states", "method": {"name": "r²SCAN, with Löwdin's projections of the states", "program": "our DFT code", "known_error": "In our tests on 61 crystals, our DFT code and VASP agreed within 0.05 eV on a centre and 1 point on a share nine times in ten, but another choice of orbitals often changes a share by 10 to 60% of itself, and typically moves a centre by 0.1 eV, or by 0.3 for an early metal's d and 0.7 for a metal's p."}, "notes": ["Our DFT code projects the states on free atoms' orbitals, made orthogonal by Löwdin's method, and our own script averages over energy, so counts and shares are approximate.", "A shell's centre is the mean energy of the middle 80% of its filled states, over all its element's atoms, and its marks are the means around their 10% and 90% points. Its count includes its share of the bonds, so a formally empty shell has one too.", "Energies are from the Fermi level, and states are counted down to −12 eV, or −17 for Ba 5p and B 2p. A shell may have gaps between its marks, so its centre is a mean and needn't be a level. Weight in a distant band can pull a mark far out, and the centre too.", "Densities of states are of both spins, and are converged to about 5%, except beside narrow peaks and in dips. Those at the Fermi level are averaged over about 0.1 eV, so beside a steep edge they take in its tail.", "The rest of the states lies in shells that aren't named, such as most elements' outer s, or in no orbital, as between the atoms. Most metals' empty p shells aren't projected on, so their neighbours' counts and shares take in part of that weight.", "The empty d shell of Ba is projected on for the shares, and not for the counts.", "The d shell of Ba is wide enough to take in part of the neighbours' states, so its weight at the Fermi level can be too high.", "These states are calculated without spin–orbit coupling, which would split Ba 5p."], "values": {"filled_shells": {"Ba 5p": {"electrons_per_atom": 5.9, "centre_eV": -13.4, "lower_mark_eV": -14.2, "upper_mark_eV": -11.0}, "Ru 4d": {"electrons_per_atom": 7.2, "centre_eV": -2.97, "lower_mark_eV": -5.8, "upper_mark_eV": -0.9}, "B 2p": {"electrons_per_atom": 2.5, "centre_eV": -3.89, "lower_mark_eV": -8.6, "upper_mark_eV": -1.2}}, "states_at_the_fermi_level_per_eV_per_atom": 0.32, "mean_states_per_eV_per_atom_in_ranges_from_the_fermi_level": {"−1.5 to 0 eV": 0.51, "−0.3 to 0 eV": 0.27, "0 to 0.3 eV": 0.3, "0 to 1.5 eV": 0.34}, "shares_at_the_fermi_level_percent": {"Ru 4d": 47, "B 2p": 27, "Ba 5d": 18, "the rest": 8}, "states_at_the_fermi_level_per_eV_per_atom_of_its_element": {"Ba 5d": 0.29, "Ru 4d": 0.5, "B 2p": 0.17}}, "structure": {"cell": {"a": 11.209, "b": 4.121, "c": 7.905, "beta": 123.74}, "sites": [["Ba", "4c", 0.1712, 0, 0.7858], ["Ru", "2a", 0, 0.2331, 0], ["Ru", "4c", 0.1364, 0.4962, 0.4112], ["B", "2b", 0, 0.4988, 0.5], ["B", "4c", 0.0399, 0.7371, 0.1256], ["B", "4c", 0.1456, 0.0153, 0.3191]], "relaxed_in": "r²SCAN", "starting_structure": "a calculated one from the Alexandria database"}, "ground_state": {"method": "r²SCAN", "program": "our DFT code", "energy_above_hull_meV_per_atom": 67, "magnetic_order": "none"}, "notes_on_the_results": {"notes": ["Within 1.5 eV of the Fermi level the density of states, per eV and atom and averaged over about 0.1 eV, is highest (1.04) at −1.40 eV. It stays above half of that from −1.78 to −1.23 eV, which reaches beyond those 1.5 eV. Within 1.5 eV of the Fermi level it is lowest (0.21) at −0.30 eV."]}, "run_times": {"this_property": ["Our DFT code, r²SCAN single point with density of states, 2 runs (10 atoms, 10×10×10 k-mesh, 18×18×18 k-mesh for the density of states): 1.9 to 2.4 min each on 16 vCPUs (AMD EPYC).", "Of these, the runs added for the analysis of the shells (methods run: r²SCAN) used 30 vCPU-minutes.", "Of these, the runs added for the analysis of the Fermi level (methods run: r²SCAN) used 38 vCPU-minutes.", "A calculation may also rest on runs that weren't added for it."]}}